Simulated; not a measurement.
{"formula": "Cs2KTl3F6", "space_group": "C2/m", "property": "spin–orbit splittings at the band edges", "method": {"name": "r²SCAN with spin–orbit coupling", "program": "dft", "known_error": "In our tests on 11 semiconductors with no atom heavier than tellurium, r²SCAN's split-off energies were typically 5% under the measured ones (in Carrier and Wei, arXiv:cond-mat/0403409), while its gaps are usually too narrow, and its spin splittings have had only one test against measurement (Sakano et al., arXiv:1205.3005)."}, "notes": ["The bands, and so the gap, were made self-consistent with spin–orbit coupling, with no atom moved.", "The crystal has an inversion, which with time reversal keeps every level twofold, so no band's spins are split.", "Coordinates of k are in the reciprocal axes of the conventional cell.", "The remaining notes are on the crystal's structure and ground state.", "Without spin–orbit coupling, the gap in r²SCAN of a halide of Tl or Pb is typically about 10% too narrow.", "With spin–orbit coupling a gap in r²SCAN is usually too narrow, so it needn't be nearer the real one than the gap without."], "structure": {"cell": {"a": 17.727, "b": 3.989, "c": 8.048, "beta": 101.63}, "sites": [["Cs", "4i", 0.3299, 0, 0.6867], ["K", "2a", 0, 0, 0], ["Tl", "2c", 0, 0, 0.5], ["Tl", "4i", 0.3445, 0, 0.176], ["F", "4i", 0.146, 0, 0.039], ["F", "4i", 0.1552, 0, 0.5702], ["F", "4i", 0.4913, 0, 0.2332]], "relaxed_in": "r²SCAN", "starting_structure": "a calculated one from the Alexandria database"}, "values": {"r²SCAN_gap_without_the_coupling_eV": 3.87, "r²SCAN_gap_with_the_coupling_eV": 3.66, "valence_top_at": "near k = (0, 0.44, 0.5)", "conduction_bottom_at": "zone-boundary point k = (0.5, 0.5, −0.5)", "valence_spin_splitting_meV": 0, "valence_spin_splitting_coefficient_α_eV_Å": 0, "conduction_spin_splitting_meV": 0, "conduction_spin_splitting_coefficient_α_eV_Å": 0}, "ground_state": {"method": "r²SCAN", "program": "dft", "energy_above_hull_meV_per_atom": 38, "magnetic_order": "none"}, "notes_on_the_results": {"notes": ["Without the coupling, neither edge is a threefold level that lies clear of the other bands, so no split-off energy is given."]}, "run_times": {"this_property": ["r²SCAN+SOC single point with band energies (12 atoms, 36 k-points, with a search for the band edges over many further k-points): 14 s on 16 vCPUs (Intel Xeon)."]}}